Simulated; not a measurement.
{"formula": "Y6Ru5Ga", "space_group": "Immm", "property": "optical response and colour of a metal", "method": {"name": "r²SCAN", "program": "dft", "known_error": "In our tests on 21 metals, its reflectance near 633 nm missed the measured one by 4 percentage points in the median, but by 19 to 28 in copper, TiN and AuAl₂, and in an earlier test by 38 in VN."}, "notes": ["The spectrum is that of independent particles, without local fields or spin–orbit coupling. The free electrons' damping isn't calculated, but taken as 0.1 eV. The transitions between bands are smeared by 0.1 eV, and their lifetimes, which would smooth peaks and dips, are left out.", "A reflectance is a flat surface's at normal incidence, and the colour is that of its mirror reflection in daylight. They and ε are means over polarisations. The film is free-standing and has that mean ε, and the sunlight is AM1.5G. The sphere is far smaller than the wavelength, and a value for a range is a mean over photon energy. The dip is the lowest clear local minimum from 390 to 750 nm, and its place is only rough.", "The lowest plasmon is taken as the first energy at which ε₁ rises through zero with an ε₂ under 2, or under 5 if that zero is sharp. The strongest peak of energy loss can lie far higher. Over 8 eV ε₁ often grazes zero, so the plasmon can be many eV wide, and another zero could have counted. Its energy hasn't been tested against measurement."], "structure": {"cell": {"a": 4.83, "b": 6.871, "c": 14.483}, "sites": [["Y", "4g", 0, 0.2386, 0], ["Y", "8l", 0, 0.2553, 0.3293], ["Ru", "2b", 0, 0.5, 0.5], ["Ru", "4i", 0, 0, 0.1668], ["Ru", "4j", 0.5, 0, 0.336], ["Ga", "2c", 0.5, 0.5, 0]], "relaxed_in": "r²SCAN", "starting_structure": "a guess, made by putting other elements into another crystal's structure, and relaxing or resizing it with learned potentials"}, "values": {"unscreened_plasma_energy_of_free_electrons_eV": 3.83, "least_unscreened_plasma_energy_over_polarisations_eV": 3.48, "polarisation_of_plasmon_and_onset": "along b", "lowest_plasmon_eV": 11.36, "interband_onset_eV": null, "reflectance_percent": {"450 nm": 38, "550 nm": 47, "633 nm": 55, "650 nm": 56}, "permittivity_at_633_nm": {"ε1": -4.4, "ε2": 13}, "dip_in_reflectance": {"wavelength_nm": 460, "reflectance_percent": 38}, "interband_ε2": {"0.5 eV": 104, "0.75 eV": 64, "1 eV": 41, "1.25 eV": 24, "1.5 eV": 20, "2 eV": 13, "3 eV": 12, "5 eV": 9.6}, "plasmonic_quality_−ε1/ε2_at_633_nm": 0.33, "colour_CIELAB": {"L*": 74, "a*": 4, "b*": 10, "C*": 11}, "sunlight_absorbed_by_an_opaque_piece_percent": 40, "daylight_through_a_10_nm_film_percent": 37, "width_of_hyperbolic_range_eV": 0.0, "absorption_of_a_small_sphere_in_water_um2_per_um3": {"400 to 700 nm": 19, "700 to 1350 nm": 5.6}, "mean_interband_ε2_from_800_to_2500_nm": 46}, "ground_state": {"method": "r²SCAN", "program": "dft", "energy_above_hull_meV_per_atom": 22, "magnetic_order": "none"}, "notes_on_the_results": {"notes": ["The free electrons' plasma energy is 3.83 eV (3.8 along a, 4.2 along b and 3.5 along c). The plasmon is given for light polarised along b, where the crystal conducts best. That polarisation's ε₁ first rises through zero at 2.46 eV, but with an ε₂ of 9.1 that is too damped to count as a plasmon. The lowest zero that is sharp, or has little loss, is the plasmon at 11.36 eV.", "Up to 8 eV, the mean ε₂ of the transitions between bands has a local peak of 15 at 3.8 eV. For light polarised along b, the ε₂ of the transitions between bands is already over 1 at 0.3 eV, the lowest energy that is looked at, so no onset is given. A clear window, in which it stays under 1 just above the plasmon, is looked for only where the plasmon lies under 5 eV.", "At 633 nm, depending on the polarisation, it reflects 51% along a, 58% along b and 55% along c, a contrast of 7 points.", "Between 0.5 and 5 eV, a small sphere of it in water absorbs with its most prominent peak at 2.39 eV, where its cross-section for each volume is 23 μm² per μm³ and ε is −0.82 + 9.4i for the polarisation that absorbs most. By 5 eV that cross-section has risen further, to 56. The sphere's plasmon needs ε₁ near −3.5 and a small ε₂.", "From 3.85 eV to 4.03 eV, ε₁ is negative for one polarisation and positive for another, and that is the widest of several such stretches. But to count as hyperbolic it has to be larger in size than ε₂ in both, and no such range is 0.05 eV wide. Within that stretch it comes nearest at 3.98 eV, where ε is −0.12 + 14i along a, 0.53 + 16i along b and −0.44 + 14i along c."]}, "run_times": {"this_property": ["r²SCAN single point with independent-particle optics (12 atoms, 243 k-points, 206 bands, k·p interpolation between the k-points): 2.7 min on 4 vCPUs (AMD EPYC)."]}}